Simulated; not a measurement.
{"formula": "NiVSe4", "space_group": "Cm", "property": "plasma frequency and Fermi velocity", "method": {"name": "r²SCAN+rVV10", "program": "The DFT code and BoltzTraP2 26.3.1", "known_error": "In our tests on 28 metals, its plasma frequencies missed the measured ones by 13% in the median and were mostly too high, most of all in the magnets Fe and FeSn, at 1.7 and 2.6 times the measured."}, "notes": ["BoltzTraP2 interpolated the bands from 1334 irreducible k-points. The sums over the Fermi surface are at 300 K, without spin–orbit coupling. The plasma frequency is Drude's, unscreened. All electrons are taken to have one mean free path λ, which isn't calculated. Correlations that make electrons heavier are left out.", "These are the figures of the magnetic order that is given, and can change much with that order.", "The remaining notes are on the crystal's structure and ground state.", "Without a U, r²SCAN+rVV10 can turn an insulating sulfide or selenide with moments into a metal, as r²SCAN did GaV₄S₈ in our tests, though most such metals had no gap in HSE06 either.", "r²SCAN+rVV10 can give a metal moments that are too large, or that the real one lacks, and can choose the wrong order."], "caution": "The crystal's structure or ground state is in some doubt; see the notes after the results.", "structure": {"cell": {"a": 12.825, "b": 3.441, "c": 6.088, "beta": 117.91}, "sites": [["Ni", "2a", 0, 0, 0], ["V", "2a", 0.4947, 0, 0.5156], ["Se", "2a", 0.1163, 0, 0.4455], ["Se", "2a", 0.3822, 0, 0.0459], ["Se", "2a", 0.6232, 0, 0.9681], ["Se", "2a", 0.8665, 0, 0.5528]], "relaxed_in": "r²SCAN+rVV10", "starting_structure": "a calculated one from the Alexandria database"}, "values": {"plasma_frequency_eV": 2.41, "rms_fermi_velocity_1e5_m_per_s": 3.36, "resistivity_times_mean_free_path_1e-16_ohm_m2": 31.4, "lowest_plasma_frequency_eV": 1.92, "highest_plasma_frequency_eV": 2.64, "resistivity_times_mean_free_path_along_best_axis_1e-16_ohm_m2": 24.3, "resistivity_times_mean_free_path_along_worst_axis_1e-16_ohm_m2": 54.5, "spin_polarisation_of_current_percent": 12}, "ground_state": {"method": "r²SCAN+rVV10", "program": "dft", "energy_above_hull_meV_per_atom": 62, "magnetic_order": "ferromagnetic", "kind_of_order_is_decided_in_this_method": false}, "notes_on_the_results": {"notes": ["The plasma frequency is 2.64 eV at 15° from c, 2.61 along b and 1.92 at 15° from the normal to the bc plane, with a root mean square of 2.41.", "The resistivity times λ is 24.3 × 10⁻¹⁶ Ω m² at 12° from c, 27.8 along b and 54.5 at 12° from the normal to the bc plane, with a harmonic mean of 31.4.", "The mean plasma frequency is 1.80 eV for the majority spin and 1.60 eV for the minority spin, which add in squares. In these sums the two spins have 0.29 and 0.10 states per eV and atom, with root-mean-square velocities of 2.91 and 4.39 × 10⁵ m/s. With one relaxation time, the current's spin polarisation is 12%, in favour of the majority spin.", "The remaining notes are on the crystal's structure and ground state.", "The crystal's relaxation moved far from the starting structure.", "The magnetic order is undecided, since the lowest states are too close to rank with confidence."]}, "run_times": {"this_property": ["r²SCAN+rVV10 single point with band energies, 6 runs (6 atoms, 784 k-points, spin-polarised): from 31 s (bands at 176 k-points) to 48 s (bands at 667 k-points) on 16 vCPUs (AMD EPYC), summing to 4.1 min.", "BoltzTraP2, band interpolation and Boltzmann transport, 3 runs (6 atoms): from 4 s (11 bands, 176 irreducible k-points) to 11 s (10 bands, 1,334 irreducible k-points) on 4 vCPUs (AMD EPYC), summing to 20 s.", "Together these used 67 vCPU-minutes."]}}